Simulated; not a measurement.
{"formula": "YAg4Zn", "space_group": "C2/m", "property": "plasma frequency and Fermi velocity", "method": {"name": "r²SCAN", "program": "The DFT code and BoltzTraP2 26.3.1", "known_error": "In our tests on 28 metals, its plasma frequencies missed the measured ones by 13% in the median and were mostly too high, most of all in the magnets Fe and FeSn, at 1.7 and 2.6 times the measured."}, "notes": ["BoltzTraP2 interpolated the bands from 1963 irreducible k-points. The sums over the Fermi surface are at 300 K, without spin–orbit coupling. The plasma frequency is Drude's, unscreened. All electrons are taken to have one mean free path λ, which isn't calculated. Correlations that make electrons heavier are left out."], "structure": {"cell": {"a": 13.155, "b": 6.932, "c": 5.295, "beta": 108.63}, "sites": [["Y", "4i", 0.2135, 0, 0.1523], ["Ag", "4g", 0, 0.1978, 0], ["Ag", "4i", 0.3257, 0, 0.7443], ["Ag", "8j", 0.1158, 0.197, 0.5759], ["Zn", "4i", 0.4644, 0, 0.2495]], "relaxed_in": "r²SCAN", "starting_structure": "a calculated one from the Alexandria database"}, "values": {"plasma_frequency_eV": 3.85, "rms_fermi_velocity_1e5_m_per_s": 5.47, "resistivity_times_mean_free_path_1e-16_ohm_m2": 19.5, "lowest_plasma_frequency_eV": 3.3, "highest_plasma_frequency_eV": 4.29, "resistivity_times_mean_free_path_along_best_axis_1e-16_ohm_m2": 16.5, "resistivity_times_mean_free_path_along_worst_axis_1e-16_ohm_m2": 25.7}, "ground_state": {"method": "r²SCAN", "program": "dft", "energy_above_hull_meV_per_atom": 84, "magnetic_order": "none"}, "notes_on_the_results": {"notes": ["The plasma frequency is 4.29 eV along b, 3.90 at 7° from the normal to the ab plane and 3.30 at 7° from a, with a root mean square of 3.85. On their own k-mesh, these sums have 0.36 states per eV and atom at the Fermi level.", "The resistivity times λ is 16.5 × 10⁻¹⁶ Ω m² along b, 18.3 at 2° from the normal to the ab plane and 25.7 at 2° from a, with a harmonic mean of 19.5."]}, "run_times": {"this_property": ["r²SCAN single point with band energies, 9 runs (12 atoms, 192 k-points): from 9 s (bands at 114 k-points) to 32 s (bands at 655 k-points) on 16 vCPUs (AMD EPYC), summing to 3.2 min.", "BoltzTraP2, band interpolation and Boltzmann transport, 4 runs (12 atoms, 6 bands): from 4 s (114 irreducible k-points) to 18 s (1,963 irreducible k-points) on 4 vCPUs (AMD EPYC), summing to 33 s.", "Together these used 54 vCPU-minutes."]}}